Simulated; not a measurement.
{"formula": "CaAgScSe3", "space_group": "P2_1/m", "property": "infrared spectrum", "method": {"name": "r²SCAN, from the harmonic vibrations at Γ and the Born charges", "program": "dft", "known_error": "In our tests of r²SCAN on 200 measured infrared and Raman lines of 41 crystals, half of the frequencies were within 1.6% and nine in ten within 7%, soft ones worst, but no intensity was compared with a measurement."}, "notes": ["By symmetry, the optical modes are 12Ag + 6Bg, seen in Raman spectra alone; and 5Au + 10Bu, seen in infrared spectra alone.", "Only a few kinds of bond are examined in naming a mode's motion, so it may also stretch others.", "The lines are at their harmonic, transverse frequencies. Stability away from Γ wasn't calculated. Intensities are areas, averaged over directions and for a mole of the formula as it's written. A relative one has the largest as 100, and is null where symmetry forbids the line. Brackets give the direction of the field that is absorbed. Only the main shares of the kinetic energy are given.", "The remaining notes are on the crystal's structure and ground state.", "r²SCAN puts Cu's and Ag's filled d levels too high, so such a compound's gap is typically 0.6 to 1.1 eV too narrow, and can close."], "values": {"infrared_active_lines": 15, "strongest_line_cm-1": 174, "its_intensity_km_per_mol": 835, "total_intensity_km_per_mol": 2281, "highest_polar_longitudinal_frequency_cm-1": 272, "lines": [{"frequency_cm-1": 47, "symmetry": "Bu (⊥ b)", "relative_intensity": 0, "raman_active": false, "kinetic_energy": "Ag 43%, Se 39%"}, {"frequency_cm-1": 53, "symmetry": "Ag", "relative_intensity": null, "raman_active": true, "kinetic_energy": "Ag 65%, Se 34%"}, {"frequency_cm-1": 58, "symmetry": "Au (∥ b)", "relative_intensity": 0, "raman_active": false, "kinetic_energy": "Ag 52%, Se 41%"}, {"frequency_cm-1": 60, "symmetry": "Ag", "relative_intensity": null, "raman_active": true, "kinetic_energy": "Se 48%, Ca 36%, Sc 15%"}, {"frequency_cm-1": 75, "symmetry": "Bu (⊥ b)", "relative_intensity": 2, "raman_active": false, "kinetic_energy": "Se 50%, Ag 42%"}, {"frequency_cm-1": 76, "symmetry": "Bg", "relative_intensity": null, "raman_active": true, "kinetic_energy": "Se 69%, Sc 15%, Ca 15%"}, {"frequency_cm-1": 93, "symmetry": "Bg", "relative_intensity": null, "raman_active": true, "kinetic_energy": "Se 50%, Ag 40%"}, {"frequency_cm-1": 103, "symmetry": "Ag", "relative_intensity": null, "raman_active": true, "kinetic_energy": "Se 59%, Ca 32%"}, {"frequency_cm-1": 112, "symmetry": "Bu (⊥ b)", "relative_intensity": 21, "raman_active": false, "kinetic_energy": "Ca 64%, Se 31%"}, {"frequency_cm-1": 113, "symmetry": "Ag", "relative_intensity": null, "raman_active": true, "kinetic_energy": "Ag 67%, Se 25%"}, {"frequency_cm-1": 119, "symmetry": "Au (∥ b)", "relative_intensity": 6, "raman_active": false, "kinetic_energy": "Se 83%"}, {"frequency_cm-1": 119, "symmetry": "Bg", "relative_intensity": null, "raman_active": true, "kinetic_energy": "Se 68%, Ca 26%"}, {"frequency_cm-1": 127, "symmetry": "Bu (⊥ b)", "relative_intensity": 33, "raman_active": false, "kinetic_energy": "Se 67%, Sc 16%", "motion": "stretches Ag–Se"}, {"frequency_cm-1": 130, "symmetry": "Ag", "relative_intensity": null, "raman_active": true, "kinetic_energy": "Se 64%, Ag 27%"}, {"frequency_cm-1": 132, "symmetry": "Au (∥ b)", "relative_intensity": 1, "raman_active": false, "kinetic_energy": "Se 53%, Ca 23%", "motion": "stretches Ag–Se"}, {"frequency_cm-1": 135, "symmetry": "Ag", "relative_intensity": null, "raman_active": true, "kinetic_energy": "Se 49%, Ca 46%"}, {"frequency_cm-1": 143, "symmetry": "Au (∥ b)", "relative_intensity": 2, "raman_active": false, "kinetic_energy": "Ca 39%, Se 37%"}, {"frequency_cm-1": 144, "symmetry": "Bg", "relative_intensity": null, "raman_active": true, "kinetic_energy": "Ca 34%, Sc 28%, Se 22%"}, {"frequency_cm-1": 147, "symmetry": "Ag", "relative_intensity": null, "raman_active": true, "kinetic_energy": "Se 79%, Ca 19%"}, {"frequency_cm-1": 153, "symmetry": "Bu (⊥ b)", "relative_intensity": 28, "raman_active": false, "kinetic_energy": "Se 68%, Ca 23%"}, {"frequency_cm-1": 158, "symmetry": "Bu (⊥ b)", "relative_intensity": 12, "raman_active": false, "kinetic_energy": "Se 64%, Ca 17%"}, {"frequency_cm-1": 160, "symmetry": "Ag", "relative_intensity": null, "raman_active": true, "kinetic_energy": "Se 75%", "motion": "stretches Ag–Se"}, {"frequency_cm-1": 164, "symmetry": "Bg", "relative_intensity": null, "raman_active": true, "kinetic_energy": "Se 46%, Ag 27%, Sc 27%", "motion": "stretches Ag–Se and Sc–Se"}, {"frequency_cm-1": 170, "symmetry": "Bu (⊥ b)", "relative_intensity": 22, "raman_active": false, "kinetic_energy": "Se 64%, Ca 28%"}, {"frequency_cm-1": 174, "symmetry": "Bg", "relative_intensity": null, "raman_active": true, "kinetic_energy": "Se 45%, Sc 26%, Ca 18%", "motion": "stretches Sc–Se"}, {"frequency_cm-1": 174, "symmetry": "Au (∥ b)", "relative_intensity": 100, "raman_active": false, "kinetic_energy": "Sc 58%, Se 31%", "motion": "stretches Sc–Se"}, {"frequency_cm-1": 182, "symmetry": "Bu (⊥ b)", "relative_intensity": 12, "raman_active": false, "kinetic_energy": "Se 58%, Ag 21%", "motion": "stretches Ag–Se and Sc–Se"}, {"frequency_cm-1": 182, "symmetry": "Ag", "relative_intensity": null, "raman_active": true, "kinetic_energy": "Se 49%, Sc 32%", "motion": "stretches Sc–Se"}, {"frequency_cm-1": 189, "symmetry": "Ag", "relative_intensity": null, "raman_active": true, "kinetic_energy": "Se 76%, Ca 21%"}, {"frequency_cm-1": 209, "symmetry": "Bu (⊥ b)", "relative_intensity": 25, "raman_active": false, "kinetic_energy": "Sc 56%, Se 37%", "motion": "stretches Sc–Se"}, {"frequency_cm-1": 214, "symmetry": "Ag", "relative_intensity": null, "raman_active": true, "kinetic_energy": "Sc 42%, Se 35%", "motion": "stretches Sc–Se"}, {"frequency_cm-1": 257, "symmetry": "Ag", "relative_intensity": null, "raman_active": true, "kinetic_energy": "Sc 82%", "motion": "stretches Sc–Se"}, {"frequency_cm-1": 260, "symmetry": "Bu (⊥ b)", "relative_intensity": 8, "raman_active": false, "kinetic_energy": "Sc 75%", "motion": "stretches Sc–Se"}]}, "structure": {"cell": {"a": 7.721, "b": 3.967, "c": 9.338, "beta": 105.1}, "sites": [["Ag", "2e", 0.0975, 0.25, 0.0887], ["Ca", "2e", 0.2277, 0.25, 0.7718], ["Sc", "2e", 0.6819, 0.25, 0.6636], ["Se", "2e", 0.0803, 0.25, 0.3604], ["Se", "2e", 0.5696, 0.25, 0.3603], ["Se", "2e", 0.7033, 0.25, 0.9683]], "relaxed_in": "r²SCAN", "starting_structure": "a calculated one from the Open Quantum Materials Database"}, "ground_state": {"method": "r²SCAN", "program": "dft", "energy_above_hull_meV_per_atom": 50, "magnetic_order": "none"}, "notes_on_the_results": {"notes": ["The Born charges, as means over directions and each element's atoms, are 0.68 for Ag, 2.96 for Ca, 3.65 for Sc and −2.43 for Se. A line's dipole needn't follow from the mean Born charges, since their principal values run from 0.38 to 0.90 for Ag, from 2.20 to 4.61 for Sc and from −3.12 to −1.64 for Se."]}, "run_times": {"this_property": ["r²SCAN DFPT Γ-point phonons, permittivity and Born charges with their ground state (12 atoms, 80 k-points, further k-points of its own for the field's response): 70 s on 16 vCPUs (AMD EPYC)."]}}